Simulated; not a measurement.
{"formula": "Ag3AsSe3", "space_group": "R3c", "property": "Pockels effect", "method": {"name": "r²SCAN perturbation theory for χ⁽²⁾, the Raman tensors, the Born charges and the vibrations at Γ, in a clamped cell at 0 K and at low optical frequency", "program": "The DFT code, with our own scripts for combining those by Veithen, Gonze and Ghosez's formula", "known_error": "In our tests of χ⁽²⁾, from which the electrons' part follows, on CdTe, ZnGeP₂, GaAs and ZnO, whose gaps in r²SCAN are under 1.5 eV, the largest entries were 1.2, 1.2, 1.35 and 3.2 times those measured with infrared light (ZnO's by Zu et al., arXiv:2304.14532), and a smaller entry was far rougher."}, "notes": ["The electrons' response keeps r²SCAN's own gap, which is about 1.1 eV on its k-mesh, though a mesh can miss the band edges. The electrons' part of r doesn't rest on the vibrations, and is given for its own best directions.", "The remaining notes are on the crystal's structure and ground state.", "A real form can lie above another if it is made at high pressure or temperature. DFT can also misrank two forms, as r²SCAN puts rutile above anatase, and hcp Co above bcc.", "r²SCAN puts Cu's and Ag's filled d levels too high, so such a compound's gap is typically 0.6 to 1.1 eV too narrow, and can close."], "caution": "The crystal's structure or ground state is in some doubt; see the notes after the results.", "structure": {"cell": {"a": 11.389, "c": 8.957}, "sites": [["Ag", "18b", 0.0306, 0.4071, 0], ["As", "6a", 0, 0, 0.1219], ["Se", "18b", 0.2132, 0.4517, 0.6569]], "relaxed_in": "r²SCAN", "starting_structure": "a measured one from the Crystallography Open Database"}, "values": {"largest_r_pm_per_V": null, "largest_n3r_pm_per_V": null, "largest_n3r_over_the_permittivity_along_the_field_pm_per_V": null, "largest_electrons_part_pm_per_V": 2.12, "refractive_indices_for_light_polarised": {"across c": 3.108, "along c": 2.732}}, "ground_state": {"method": "r²SCAN", "program": "dft", "energy_above_hull_meV_per_atom": 18, "magnetic_order": "none"}, "notes_on_the_results": {"notes": ["No r is given. A polar vibration, at 6i cm⁻¹, is too near zero to tell whether the crystal would distort, since for such a vibration a real frequency under 20 cm⁻¹ can't be told from an imaginary one. That vibration's kinetic energy is 83% Ag and 16% Se.", "The remaining notes are on the crystal's structure and ground state.", "The crystal lies 18 meV per atom above another structure of this formula, in space group Pnma."]}, "run_times": {"this_property": ["r²SCAN DFPT Raman tensors and χ⁽²⁾ with their ground state (14 atoms, 4×4×4 k-mesh, 5×5×5 k-mesh for the density and further k-points of its own for the field's response): 2.4 min on 16 vCPUs (AMD EPYC).", "r²SCAN DFPT Γ-point phonons, permittivity and Born charges with their ground state (14 atoms, 80 k-points, further k-points of its own for the field's response): 2.1 min on 16 vCPUs (AMD EPYC).", "r²SCAN DFPT Γ-point phonons with their ground state (14 atoms, 7×7×7 k-mesh): 3.7 min on 16 vCPUs (AMD EPYC).", "Together these used 2.2 vCPU-hours."]}}